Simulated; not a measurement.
{"stack_from_the_bottom_up": "Mo(110) | about 10 Å of melt-quenched Ta2N | Mo(110)", "subject": "The electrical resistance and the adhesion of a thin melt-quenched film between two conductors, as at the floor of a via in a chip's wiring.", "series": ["Conductors on both sides of about 10 Å of melt-quenched Ta2N (what changes is the conductor)", "Liners between two crystals of Mo(110) (what changes is the liner, which is one sheet, a film of about 1 nm, or a few such films)"], "method": {"structure": "Plane-wave PAW r²SCAN in our DFT code, at 0 K, with a smooth cutoff centred on 510 eV and no spin–orbit coupling. The slab has 180 atoms and 84 Å², with vacuum beyond it and a dipole correction. Its crystals share one plane lattice, at which each bulk was relaxed along the normal. Each lead's outer planes keep that bulk's spacing, and the upper ones move as one block. The rest was relaxed with 10 k-points in the plane and 0.2 eV of Gaussian smearing, without spin.", "search": "The film's atoms were placed at random and heated to 5000 K between frozen leads, at a chosen density, on the learned potential PET-MAD-XS. It was cooled at once or within up to 7 ps (with every mass set to 40 u), and then briefly warmed to 700 K with the leads and its thickness free. Of 45 such quenches, PET-MAD picked the lowest that kept both leads whole and were nowhere much ordered, or else the least ordered. r²SCAN relaxed 3, which can order one further, and its lowest is given. So they're small samples of a very fast quench, chosen against order, and neither the film's lowest form nor a deposited film.", "resistance": "Landauer transmission at zero bias between two semi-infinite perfect crystals, from plane-wave PAW DFT in our DFT code, in r²SCAN, PBEsol and LAK (the meta-GGA of Lebeda, Aschebrock and Kümmel), all on one structure. The junction's potential comes from a slab of 300 atoms, with about 15 Å or more of each crystal, k-points that span 38 Å or more, a Gaussian smearing of 0.1 eV and no search for lower electronic states. Each crystal's potential comes from a bulk run of its own. The plane waves fade out smoothly around 510 eV in r²SCAN, 480 eV in PBEsol and 570 eV in LAK. The conductance per area, G, is averaged over the electrons' energies at 300 K, with the atoms at rest, and is summed over 62 inequivalent k-points in r²SCAN, on a fixed mesh of 12×10. With G₁ and G₂ the perfect crystals' ballistic conductances, the specific resistance is 1/G − (1/G₁ + 1/G₂)/2, a formula that takes the arriving electrons' directions to be randomised. 1 fΩ m² is 10⁻¹⁵ Ω m².", "adhesion": "The stack is parted at the weakest rigid cut that was found, which may run through the film, along one of its faces or just inside a lead. The rigid work of separation leaves each half's atoms as they were. The potentials ranked 49 partings, and r²SCAN their best 3. The relaxed work is the same cut's, and is lowered by any energy that the quenched film frees by rearranging, so that cut or another may relax to much less. The whole film is also parted rigidly from each lead, which strips off any of its light atoms that have bonded to that lead, and can leave one with no neighbour. Each half keeps the stack's plane lattice, and for the relaxed work was shaken and relaxed by r²SCAN, with no search for reconstructions. The energies are single points with 22 k-points and 0.15 eV of smearing, extrapolated to none, each with a search for lower electronic states, which tries other magnetic orders in r²SCAN only. PBEsol and RPBE use r²SCAN's structures, scaled evenly to their own mean volume of the two leads."}, "checks_and_errors": {"resistance": "This method missed its lab check. On sharp joins of 27 pairs of elemental metals, the main method differed from the resistances measured in cold, mostly sputtered multilayers by a factor of 1.8 on average, with 16 too high, and several off by over threefold. A magnet counted by a quarter of the sum of its two spins' resistances. Without the 4 pairs that mix most in those samples the mean factor was 1.6. Where two pairs' measurements differ by over 75%, it ordered them rightly 83% of the time. Through a layer of h-BN it was many orders of magnitude under the one measurement, whose transferred sheet may not have been in clean contact. We found no usable measurement for a conducting liner, a residue or a compound's join. As a second code, SIESTA with TBtrans repeated 88 of our smaller junctions in PBEsol, on the same structures and by the same formula. Of those, 53 had a liner or residue, and 81 were drawn at random. It gave no result on 2 more. It hadn't finished 2 more. Our DFT code's whole resistance differed from SIESTA's by a median 1.9%, and by at most 17%.", "adhesion": "Works of adhesion missed our lab check, on 12 similar pairs, nearly all with Cu. Clean cells at 0 K differed from the measurements, most of which were made hot, by 99% of their size on average (10 too high).", "our_tests_of_these_stacks": "In 12 stacks without a quenched film, longer leads with refined k-points moved the resistance by under 4%, but by 9% through graphene, and in eight denser k-points moved the work by under 1%. The other samples show how much the arrangement matters. No wider repeat or slower quench was tried.", "limits": "Each sample is one small periodic patch, whose atoms are at rest. Semilocal functionals can make an oxide or a nitride conduct too well."}, "layers_in_r²SCAN": {"lower Mo": {"crystal": "bcc", "surface_cells": 12, "principal_strains_in_the_plane_percent": [0.0, 0.0], "strain_along_the_normal_percent": 0.0}, "Ta2N": {"atoms": {"Ta": 40, "N": 20}, "atoms_per_nm2": 71.2, "range_of_their_heights_A": 9.86}, "upper Mo": {"crystal": "bcc", "surface_cells": 12, "principal_strains_in_the_plane_percent": [0.0, 0.0], "strain_along_the_normal_percent": 0.0, "least_angle_between_its_closest_rows_and_those_of_the_crystal_below_deg": 0}}, "resistance": {"by_method": {"r²SCAN": {"specific_resistance_fOhm_m2": 3.3, "conductance_per_fOhm_m2": 0.2399, "perfect_crystal's_ballistic_conductance_per_fOhm_m2": 1.16, "percent_of_channels_reflected": 79.3, "change_in_the_resistance_on_every_other_k_point_percent": -1.4}, "PBEsol": {"specific_resistance_fOhm_m2": 3.04, "conductance_per_fOhm_m2": 0.2577, "perfect_crystal's_ballistic_conductance_per_fOhm_m2": 1.2, "percent_of_channels_reflected": 78.5, "change_in_the_resistance_on_every_other_k_point_percent": -1.1}, "LAK": {"specific_resistance_fOhm_m2": 3.51, "conductance_per_fOhm_m2": 0.2268, "perfect_crystal's_ballistic_conductance_per_fOhm_m2": 1.12, "percent_of_channels_reflected": 79.7, "change_in_the_resistance_on_every_other_k_point_percent": -1.2}}, "range_across_methods_as_percent_of_their_mean": 14.3, "what_it_adds_to_a_via_of_10_by_10_nm_in_r²SCAN_ohm": 33.0}, "adhesion": {"the weakest cut": {"rigid_work_of_separation_J_m2": {"r²SCAN": 5.14, "PBEsol": 5.27, "RPBE": 4.32}, "relaxed_work_of_separation_J_m2": {"r²SCAN": 3.88, "PBEsol": 4.09, "RPBE": 3.21}, "where": "The cut leaves 20 Ta + 10 N of the film below it and 20 Ta + 10 N above.", "work_functions_of_the_relaxed_faces_in_r²SCAN_eV": {"lower half": 4.3, "upper half": 4.42}}, "lower Mo | Ta2N": {"rigid_work_of_parting_the_whole_film_from_that_lead_J_m2": {"r²SCAN": 5.59, "PBEsol": 5.79, "RPBE": 4.8}}, "Ta2N | upper Mo": {"rigid_work_of_parting_the_whole_film_from_that_lead_J_m2": {"r²SCAN": 6.13, "PBEsol": 6.33, "RPBE": 5.23}}}, "other_samples": [{"r²SCAN_energy_over_the_given_form_J_m2": 0.513, "r²SCAN_specific_resistance_fOhm_m2": 3.18, "r²SCAN_rigid_work_of_separation_J_m2": 4.76, "r²SCAN_relaxed_work_of_separation_J_m2": 3.98, "notes": ["The film is disordered, apart from any layering.", "The cut leaves 21 Ta + 11 N of the film below it and 19 Ta + 9 N above.", "As the halves relaxed, 1 of the film's 60 atoms moved by over 0.5 Å, and the furthest went 0.6 Å."]}, {"r²SCAN_energy_over_the_given_form_J_m2": 0.807, "r²SCAN_specific_resistance_fOhm_m2": 2.94, "r²SCAN_rigid_work_of_separation_J_m2": 5.13, "r²SCAN_relaxed_work_of_separation_J_m2": 3.87, "notes": ["The film is disordered, apart from any layering.", "The cut leaves 30 Ta + 16 N of the film below it and 10 Ta + 4 N above.", "As the halves relaxed, 4 of the film's 60 atoms moved by over 0.5 Å, and the furthest went 1.0 Å."]}], "with_copper_for_comparison": {"Cu(111) | about 10 Å of melt-quenched Ta2N | Cu(111)": {"specific_resistance_fOhm_m2": {"r²SCAN": 2.77, "PBEsol": 2.63, "LAK": 2.91}, "rigid_work_of_separation_J_m2": {"r²SCAN": 2.93, "PBEsol": 3.08, "RPBE": 2.07}, "notes": ["The cut leaves the film whole, and tears 14 Cu from the lower lead (whose planes have 14)."]}}, "bonds_and_charges_in_r²SCAN": {"Ta2N": {"its_atoms": {"N": {"atoms": 20, "mean_bader_charge_e": -1.71}, "Ta": {"atoms": 40, "mean_bader_charge_e": 0.79}}, "their_neighbours": {"N-N": {"shortest_A": 2.62}, "N-Mo": {"shortest_A": 2.06, "within_2.59_A": {"for_each_atom": 0.9, "mean_A": 2.13}}, "N-Ta": {"shortest_A": 1.99, "within_2.59_A": {"for_each_atom": 4.3, "mean_A": 2.14}}, "Ta-N": {"shortest_A": 1.99, "within_2.59_A": {"for_each_atom": 2.1, "mean_A": 2.14}}, "Ta-Mo": {"shortest_A": 2.64, "within_3.48_A": {"for_each_atom": 1.7, "mean_A": 3.01}}, "Ta-Ta": {"shortest_A": 2.64, "within_3.48_A": {"for_each_atom": 8.9, "mean_A": 3.03}}}, "the_leads'_atoms_that_it_touches_beyond_that_range": {"Mo": {"atoms": 24, "mean_bader_charge_e": 0.09}}}, "the leads' deeper relaxed planes": {"lower Mo": {"Mo": {"atoms": 24, "mean_bader_charge_e": 0.01}}, "upper Mo": {"Mo": {"atoms": 24, "mean_bader_charge_e": 0.02}}}, "net_bader_charge_e_per_nm2": {"lower Mo": 0.8, "Ta2N": -2.9, "upper Mo": 2.1}}, "notes": ["The film is disordered, apart from any layering: in its most ordered slice of 16 heavy atoms, the strongest Bragg peak off the normal has 0.86 of a lattice's amplitude, against 0.72 for random places.", "Of its 20 N atoms, the lower lead bonds to 3 and the upper to 4. So its formula is only what was put in, and its own metal has less N to itself than in bulk Ta2N.", "As the halves relaxed, 8 of the film's 60 atoms moved by over 0.5 Å, and the furthest went 1.0 Å.", "r²SCAN found moments of up to 0.2 μB in the upper half, 0.3 μB in the rigid lower half and 0.4 μB in the rigid upper half, counting the slab's far faces. The other methods' single points lost them, so those moments may be an artefact of r²SCAN."], "structure": {"about": "The relaxed slab. Its first 24 atoms and its next 24 are perfect crystal, which the lower and the upper lead continue.", "cell_A": [[8.9117, 0.0, 0.0], [-4.4559, 9.4523, 0.0], [0.0, 0.0, 43.0]], "atoms_A": [["Mo", 4.456, 3.151, 8.728], ["Mo", 6.684, 1.575, 8.728], ["Mo", 0.0, 0.0, 8.728], ["Mo", -2.228, 7.877, 8.728], ["Mo", 0.0, 6.302, 8.728], ["Mo", 2.228, 4.726, 8.728], ["Mo", 2.228, 1.575, 8.728], ["Mo", 4.456, 0.0, 8.728], ["Mo", 2.228, 7.877, 8.728], ["Mo", 4.456, 6.302, 8.728], ["Mo", -2.228, 4.726, 8.728], ["Mo", 0.0, 3.151, 8.728], ["Mo", 4.456, 1.575, 6.5], ["Mo", 6.684, 0.0, 6.5], ["Mo", 4.456, 7.877, 6.5], ["Mo", -2.228, 6.302, 6.5], ["Mo", 0.0, 4.726, 6.5], ["Mo", 2.228, 3.151, 6.5], ["Mo", 2.228, 0.0, 6.5], ["Mo", 0.0, 7.877, 6.5], ["Mo", 2.228, 6.302, 6.5], ["Mo", 4.456, 4.726, 6.5], ["Mo", 6.684, 3.151, 6.5], ["Mo", 0.0, 1.575, 6.5], ["Mo", 4.845, 7.429, 34.473], ["Mo", -1.839, 5.854, 34.473], ["Mo", 0.389, 4.279, 34.473], ["Mo", 2.617, 2.703, 34.473], ["Mo", 4.845, 1.128, 34.473], ["Mo", 2.617, 9.005, 34.473], ["Mo", 2.617, 5.854, 34.473], ["Mo", 4.845, 4.279, 34.473], ["Mo", 7.073, 2.703, 34.473], ["Mo", 0.389, 1.128, 34.473], ["Mo", -1.839, 9.005, 34.473], ["Mo", 0.389, 7.429, 34.473], ["Mo", -4.066, 9.005, 36.701], ["Mo", -1.839, 7.429, 36.701], ["Mo", 0.389, 5.854, 36.701], ["Mo", 2.617, 4.279, 36.701], ["Mo", 4.845, 2.703, 36.701], ["Mo", 7.073, 1.128, 36.701], ["Mo", 2.617, 7.429, 36.701], ["Mo", 4.845, 5.854, 36.701], ["Mo", -1.839, 4.279, 36.701], ["Mo", 0.389, 2.703, 36.701], ["Mo", 2.617, 1.128, 36.701], ["Mo", 0.389, 9.005, 36.701], ["Mo", 4.33, 7.874, 15.249], ["Mo", -2.193, 6.372, 15.529], ["Mo", -0.009, 4.684, 15.366], ["Mo", 2.239, 3.1, 15.405], ["Mo", 4.457, 1.563, 15.441], ["Mo", 6.728, -0.008, 15.436], ["Mo", 2.31, 6.219, 15.545], ["Mo", 4.527, 4.719, 15.351], ["Mo", 6.659, 3.114, 15.368], ["Mo", -0.001, 1.544, 15.363], ["Mo", -2.314, 9.376, 15.381], ["Mo", 0.136, 7.969, 15.575], ["Mo", 4.478, 6.287, 13.175], ["Mo", -2.205, 4.733, 13.176], ["Mo", -0.008, 3.156, 13.168], ["Mo", 2.231, 1.589, 13.178], ["Mo", 4.456, -0.004, 13.211], ["Mo", 2.194, 7.862, 13.186], ["Mo", 2.234, 4.731, 13.204], ["Mo", 4.456, 3.153, 13.157], ["Mo", 6.675, 1.576, 13.175], ["Mo", -0.005, 0.011, 13.143], ["Mo", -2.2, 7.861, 13.207], ["Mo", 0.021, 6.315, 13.239], ["Mo", 4.455, 4.719, 10.954], ["Mo", 6.685, 3.147, 10.953], ["Mo", -0.002, 1.579, 10.945], ["Mo", 2.237, -0.005, 10.957], ["Mo", -0.002, 7.869, 10.968], ["Mo", 2.23, 6.294, 10.973], ["Mo", 2.225, 3.152, 10.951], ["Mo", 4.454, 1.572, 10.957], ["Mo", 6.672, -0.003, 10.961], ["Mo", 4.455, 7.874, 10.958], ["Mo", -2.216, 6.298, 10.965], ["Mo", 0.007, 4.729, 10.962], ["Mo", 5.046, 2.728, 27.62], ["Mo", 7.163, 1.102, 27.847], ["Mo", -4.023, 8.811, 27.723], ["Mo", -1.734, 7.408, 27.699], ["Mo", 0.432, 5.841, 27.707], ["Mo", 2.57, 4.248, 27.811], ["Mo", 2.572, 1.208, 27.914], ["Mo", 0.466, 9.116, 27.76], ["Mo", 2.521, 7.364, 27.838], ["Mo", 4.921, 5.769, 27.628], ["Mo", -1.734, 4.312, 27.718], ["Mo", 0.313, 2.722, 27.955], ["Mo", 4.865, 4.292, 29.955], ["Mo", 7.054, 2.711, 30.032], ["Mo", 0.405, 1.105, 30.071], ["Mo", -1.825, 8.984, 30.001], ["Mo", 0.384, 7.43, 30.015], ["Mo", 2.636, 5.86, 30.005], ["Mo", 2.645, 2.719, 30.039], ["Mo", 4.851, 1.139, 30.023], ["Mo", 2.636, 9.0, 30.025], ["Mo", 4.858, 7.416, 29.986], ["Mo", -1.828, 5.86, 29.956], ["Mo", 0.39, 4.305, 30.04], ["Mo", 4.855, 5.853, 32.231], ["Mo", -1.845, 4.283, 32.232], ["Mo", 0.392, 2.705, 32.247], ["Mo", 2.623, 1.121, 32.258], ["Mo", 0.393, 8.998, 32.239], ["Mo", 2.617, 7.434, 32.243], ["Mo", 2.626, 4.283, 32.251], ["Mo", 4.848, 2.702, 32.247], ["Mo", 7.07, 1.13, 32.248], ["Mo", -4.065, 8.994, 32.246], ["Mo", -1.843, 7.42, 32.236], ["Mo", 0.383, 5.86, 32.242], ["N", 3.175, 8.886, 21.378], ["N", 3.74, 5.996, 21.624], ["Ta", 2.752, 7.305, 22.868], ["Ta", 4.488, 1.825, 20.157], ["Ta", 1.18, 8.759, 20.856], ["N", 4.113, 4.31, 26.388], ["Ta", 7.93, 0.592, 23.067], ["Ta", 2.003, 1.159, 23.277], ["Ta", 4.795, 4.744, 20.282], ["N", -0.446, 4.674, 21.149], ["N", 3.967, 7.4, 26.353], ["N", 0.883, 1.577, 19.011], ["Ta", 4.742, 7.72, 20.574], ["N", 0.086, 2.197, 24.182], ["N", 6.32, 4.217, 24.073], ["Ta", 6.554, 4.562, 17.711], ["Ta", 2.554, 9.009, 25.533], ["N", 3.714, 0.061, 16.739], ["Ta", 4.796, 0.095, 23.379], ["N", 3.848, 2.146, 23.323], ["Ta", 2.994, 5.792, 25.308], ["Ta", 2.221, 8.115, 17.893], ["N", 4.115, 1.148, 26.531], ["N", 6.304, 1.196, 24.223], ["N", -3.101, 7.889, 16.675], ["N", 0.762, 7.319, 19.463], ["Ta", 0.542, 7.225, 25.316], ["Ta", 0.018, 3.113, 22.412], ["Ta", 5.689, 2.796, 22.728], ["Ta", 3.47, 4.062, 17.851], ["N", 1.854, 2.454, 21.655], ["N", -2.076, 8.055, 20.525], ["Ta", 1.398, 3.509, 19.953], ["Ta", 7.067, 2.753, 25.393], ["Ta", 7.073, 3.369, 20.251], ["Ta", 3.499, 2.677, 25.291], ["Ta", -0.711, 8.383, 18.439], ["N", 5.333, 3.262, 18.831], ["Ta", 2.573, 1.493, 17.771], ["Ta", -1.751, 5.72, 25.243], ["Ta", 4.633, 6.585, 17.836], ["Ta", 0.622, 1.117, 25.767], ["Ta", 2.066, 0.573, 20.489], ["Ta", 8.081, 0.94, 20.047], ["Ta", 2.326, 6.06, 20.063], ["N", 1.805, 2.732, 26.51], ["Ta", 5.404, 5.655, 22.926], ["Ta", -0.056, 2.916, 17.616], ["Ta", -4.187, 9.385, 17.705], ["Ta", -1.574, 6.126, 20.258], ["Ta", 5.087, 7.874, 24.689], ["Ta", 0.343, 5.861, 22.712], ["Ta", 0.704, 4.111, 25.238], ["Ta", 0.481, 5.68, 17.807], ["Ta", 2.928, 4.103, 22.53], ["N", 2.575, 6.032, 17.784], ["Ta", 6.138, 1.502, 17.893], ["Ta", -1.726, 7.898, 22.685], ["Ta", -1.455, 9.057, 25.588], ["N", -1.403, 6.381, 18.236]]}, "run_times": ["r²SCAN relaxation of a bulk crystal, in our DFT code (1 atoms): 5 s on 8 vCPUs (AMD EPYC).", "r²SCAN relaxation of the bulk crystals on their common plane lattice, in our DFT code (1 atoms): 9 s on 8 vCPUs (AMD EPYC).", "melting and quenching of the film with the learned potentials PET-MAD-XS and PET-MAD (180 atoms): 1,751 s on 16 vCPUs (AMD EPYC).", "r²SCAN relaxation of the stack, in our DFT code, 3 runs (180 atoms): 119 to 153 s each on one H200.", "r²SCAN single point, in our DFT code, 32 runs (60 to 180 atoms): 38 to 396 s each on one H200.", "search for the weakest rigid cut with the learned potentials PET-MAD-XS and PET-MAD, 3 runs (180 atoms): 97 to 169 s each on 16 vCPUs (AMD EPYC, Intel Xeon).", "r²SCAN relaxation of one of the parted halves, in our DFT code, 7 runs (74 to 106 atoms): 22 to 50 s each on one H200.", "PBEsol relaxation of a bulk crystal, in our DFT code (1 atoms): 5 s on 8 vCPUs (AMD EPYC).", "PBEsol single point, in our DFT code, 9 runs (60 to 180 atoms): 21 to 85 s each on one H200.", "RPBE relaxation of a bulk crystal, in our DFT code (1 atoms): 5 s on 8 vCPUs (AMD EPYC).", "RPBE single point, in our DFT code, 9 runs (60 to 180 atoms): 20 to 84 s each on one H200.", "r²SCAN transmission in our DFT code, 3 runs (300 atoms): 180 to 194 s each on one H200.", "PBEsol transmission in our DFT code (300 atoms): 158 s on one H200.", "LAK transmission in our DFT code (300 atoms): 207 s on one H200."]}